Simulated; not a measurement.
{"formula": "GdYb(PO4)2", "space_group": "I-4m2", "property": "Mössbauer parameters", "of": {"nucleus": "155Gd"}, "method": {"name": "r²SCAN", "program": "dft", "known_error": "In our tests its isomer shifts missed 17 measured ones by 0.02 mm/s on average, of a range of 0.7."}, "notes": ["The parameters are for atoms at rest. Velocities are for the γ ray of 86.5 keV. The coupling is eQVzz, for the ground level's tabulated quadrupole moment Q of +1270 mb (Stone, IAEA, INDC(NDS)-0833, 2021).", "The isomer shift is against a source in SmPd₃, from the density at the nucleus by a straight line that is fitted to the measured shifts of 17 sites. Thirteen of those sites are in closely related silicides, and none is in an oxide. In our tests on three metals, Vzz was 0.4 to 1.6 times the measured one.", "Spin–orbit coupling is left out, which can move the gradients at and beside Gd and Yb. In our tests it moved some heavy elements' by next to nothing, and Bi's in Bi₂Se₃ by over half.", "The gradients are those of the magnetic state, whose order, uneven filling of the orbitals or slight distortion can give a site a gradient or an asymmetry that the structure's symmetry forbids.", "The remaining notes are on the crystal's structure and ground state.", "r²SCAN binds trivalent Yb too weakly, by about 0.6 eV for each Yb atom beyond its usual error, and divalent YbCl₂ by 0.4, in our tests against measurement. It also puts Yb's filled 4f levels too high, which narrows the gap of a compound of divalent Yb or closes it.", "Beside the open 4f shell of trivalent Ce, Eu or Yb, the gap in r²SCAN usually opens at the 4f levels, and was 4 to 8 times too narrow in our tests on five oxides.", "r²SCAN can choose the wrong magnetic order, or give one to a crystal that really has none."], "values": {"sites": {"Gd": {"isomer_shift_mm_per_s": 0.57, "quadrupole_coupling_mm_per_s": -2.23, "Vzz_1e21_V_per_m2": -5.08, "asymmetry": 0, "Vzz_axis": "along c"}}}, "structure": {"cell": {"a": 6.918, "c": 6.038}, "sites": [["Gd", "2a", 0, 0, 0], ["Yb", "2c", 0, 0.5, 0.25], ["P", "2b", 0, 0, 0.5], ["P", "2d", 0, 0.5, 0.75], ["O", "8i", 0.1761, 0, 0.6568], ["O", "8i", 0.3274, 0, 0.0892]], "relaxed_in": "r²SCAN", "starting_structure": "a calculated one from the Alexandria database"}, "ground_state": {"method": "r²SCAN", "program": "dft", "energy_above_hull_meV_per_atom": 4, "magnetic_order": "antiferromagnetic"}, "notes_on_the_results": {"notes": ["No hyperfine field is given, since in our tests at Eu and Gd its contact part was 3 to 8 times the whole measured field."]}, "run_times": {"this_property": ["r²SCAN single point with electric field gradients (48 atoms, 75 k-points, spin-polarised): 11 min on 16 vCPUs (AMD EPYC)."]}}